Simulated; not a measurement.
{"material": "Ni(111) on HfSiO₄(101) (zircon structure)", "family": "metal films on oxides and halides", "design": {"metal": "Ni(111)", "substrate": "HfSiO4(101)"}, "interface": "Ni(111) on HfSiO₄(101) (zircon structure)", "metal_structure": "fcc", "model": "A clean film on a clean face, at 0 K. It is strained to a common cell with at least six of its atoms to a layer, and never to a smaller one or a multiple of that, even where the two lattices match, so it usually meets the face at many different sites. The work of adhesion is the work to part them, or twice the metal's surface energy if that is less. The contact angle follows from it by the Young–Dupré equation.", "method": "r²SCAN+rVV10 with PAW at 450 eV, in the DFT code. The learned potential PET-MAD searched for the face's reconstruction and the film's placing, and DFT relaxed the lowest that it found, with the ceramic's lower half held and the film's outer layers rigid. There is no dipole correction. Each material's crystal and surface energy, and an insulator's band edges, were calculated once beforehand, and aren't among this design's timed runs.", "check_against_measurements": {"summary": "The work of adhesion was compared with published wetting, mostly read at second hand (Harding 1970, Ogino 1973, Li 1992, Gladkikh 2015, and others). Nearly all is of liquid drops, whose works were divided by 0.78, the median ratio of the liquids' measured tensions to the calculated surface energies. On 46 pairs, changes were 0.73 J/m² off, against 0.84 for predicting none, but changes of substrate alone were no better than predicting none, and Fe, Co and Ni on silica came out about 1 J/m² too low. So the least change is supported only for a change of metal. A single contact angle, fitted to all pairs, does better, at 0.60. Pairs that reacted in the laboratory were left out, though some are allowed here, such as Ti on MgO. The angle was not scored, and the height and the barrier are unchecked. Three pairs that were found later, on Y₂O₃ and BaTiO₃, were missed by 0.4 to 0.6 J/m², and leave those figures nearly as they are. Only 16 of the listed crystals were compared, so the rest are unchecked, as are films of Sb, Bi and compounds.", "properties": {"work of adhesion": {"bar": "missed, with an error in a change of 0.73 J/m² where at most 0.45 was allowed, and 73% of signs right where 80% were needed", "least_change_taken_as_resolved": "0.8 J/m²"}}, "failed": {"a work of adhesion's change between two substrates": "an error in a change of 0.68 J/m², against a bar of 0.45 and 0.60 for predicting no change"}}, "warnings": ["The pair was screened for reactions by a potential with no spin, which can miss this metal's."], "work_of_adhesion_J_per_m2": 1.51, "work_to_part_J_per_m2": 1.51, "work_to_part_before_sides_relax_J_per_m2": 1.94, "work_to_part_by_PET_MAD_J_per_m2": 1.16, "given_back_as_sides_relax_J_per_m2": {"film": 0.21, "ceramic": 0.22}, "contact_angle_degrees": 113, "metal_surface_energy_J_per_m2": 2.47, "ceramic_surface_energy_mean_of_both_faces_J_per_m2": 2.01, "first_layer_above_highest_ceramic_atom_angstrom": 2.09, "first_layer_to_nearest_ceramic_atom": {"Ni–Hf": {"least_angstrom": 2.43, "mean_angstrom": 3.01, "film_atoms": 11, "film_atoms_near_the_least": 3, "near_means_within_angstrom": 0.35}, "Ni–O": {"least_angstrom": 2.04, "mean_angstrom": 2.6, "film_atoms": 11, "film_atoms_near_the_least": 5, "near_means_within_angstrom": 0.35}, "Ni–Si": {"least_angstrom": 3.08, "mean_angstrom": 3.64, "film_atoms": 11, "film_atoms_near_the_least": 5, "near_means_within_angstrom": 0.35}}, "in_the_top_angstrom_of_a_cell_of_the_bare_face": "4 O, 1 Hf and 1 Si", "area_angstrom2": 58.3, "film_principal_strains": [0.036, -0.0176], "angle_as_laid_between_film_shortest_in_plane_bond_and_face_shortest_repeat_degrees": 11.5, "k_mesh": [4, 3, 1], "electron_barrier_with_HSE06_edges_eV": 3.73, "ceramic_HSE06_gap_on_its_mesh_eV": 7.3, "barrier_range_over_the_middle_atoms_eV": 0.78, "barrier_definition": "The bulk's HSE06 conduction edge, lined up on the electrostatic potential at the slab's middle atoms, less the slab's r²SCAN+rVV10 Fermi level. The range is the span of those atoms' line-ups. That span is between single sites of a thin, relaxed slab, and isn't the mean's error. In 173 test designs the innermost atoms alone moved the mean by at most about 0.25 eV.", "bulk_HSE06_and_r2SCAN_edges_seconds_on_16_CPUs": 36, "structure_relaxed_by_PET_MAD": {"cell_angstrom": [[3.907, 5.278, 0.0], [-7.13, 5.278, 0.0], [0.0, 0.0, 26.372]], "elements": ["Hf", "Hf", "O", "O", "O", "O", "O", "O", "O", "O", "Si", "Si", "Si", "Si", "O", "O", "O", "O", "O", "O", "O", "O", "Hf", "Hf", "Hf", "Hf", "O", "O", "O", "O", "O", "O", "O", "O", "Si", "Si", "Si", "Si", "O", "O", "O", "O", "O", "O", "O", "O", "Hf", "Hf", "Ni", "Ni", "Ni", "Ni", "Ni", "Ni", "Ni", "Ni", "Ni", "Ni", "Ni", "Ni", "Ni", "Ni", "Ni", "Ni", "Ni", "Ni", "Ni", "Ni", "Ni", "Ni", "Ni", "Ni", "Ni", "Ni", "Ni", "Ni", "Ni", "Ni", "Ni", "Ni", "Ni", "Ni", "Ni", "Ni", "Ni", "Ni", "Ni", "Ni", "Ni", "Ni", "Ni", "Ni"], "positions_angstrom": [[0.787, 1.461, 5.626], [-0.824, 6.739, 5.626], [1.772, 3.197, 5.501], [-3.746, 3.197, 5.501], [3.321, 5.29, 5.5], [-2.197, 5.29, 5.5], [-2.447, 7.94, 5.895], [-0.836, 2.662, 5.895], [-4.787, 5.587, 6.289], [0.731, 5.587, 6.289], [2.073, 4.594, 6.246], [-3.445, 4.594, 6.246], [-0.78, 2.62, 7.476], [-2.392, 7.898, 7.476], [0.556, 1.631, 7.64], [-1.056, 6.909, 7.64], [2.191, 4.507, 7.919], [-3.328, 4.507, 7.919], [-3.66, 7.317, 8.279], [-2.049, 2.039, 8.279], [-0.594, 4.003, 8.279], [-2.206, 9.281, 8.279], [-5.066, 5.793, 8.593], [0.452, 5.793, 8.593], [-3.969, 9.081, 9.637], [-2.369, 3.79, 9.644], [-6.815, 5.582, 9.988], [-1.308, 5.572, 10.0], [-5.342, 7.542, 10.036], [0.158, 7.52, 10.083], [1.441, 5.084, 10.342], [-4.116, 5.05, 10.351], [-2.458, 7.957, 10.673], [-0.832, 2.695, 10.63], [0.469, 1.702, 10.784], [-1.16, 6.948, 10.839], [1.584, 5.04, 11.981], [-3.938, 4.931, 11.981], [-4.211, 9.369, 11.973], [-2.576, 4.041, 11.913], [0.509, 1.602, 12.381], [-1.185, 6.802, 12.448], [0.36, 4.345, 12.777], [-5.089, 4.165, 12.83], [-3.803, 6.338, 12.776], [1.687, 6.466, 12.754], [-2.79, 8.13, 12.763], [-1.083, 2.896, 12.727], [3.468, 7.453, 15.132], [6.608, 10.309, 15.013], [5.806, 7.984, 14.982], [1.821, 9.368, 14.988], [1.139, 6.932, 14.713], [4.202, 9.824, 14.762], [0.257, 11.379, 14.786], [-0.568, 8.99, 14.73], [2.673, 11.792, 14.703], [-2.125, 10.869, 14.965], [1.03, 13.726, 15.186], [4.449, 8.567, 16.924], [3.696, 6.069, 16.969], [6.794, 8.99, 16.976], [2.876, 10.453, 16.845], [2.065, 8.023, 16.925], [5.206, 10.937, 16.853], [1.318, 12.275, 16.931], [0.492, 9.965, 16.859], [3.645, 12.857, 16.724], [-1.063, 11.878, 16.894], [-1.817, 9.488, 16.945], [5.476, 9.52, 18.87], [4.704, 7.121, 18.87], [3.931, 4.722, 18.87], [3.887, 11.439, 18.87], [3.114, 9.04, 18.87], [2.342, 6.641, 18.87], [2.297, 13.358, 18.87], [1.525, 10.96, 18.87], [0.752, 8.56, 18.87], [-0.064, 12.879, 18.87], [-0.837, 10.48, 18.87], [3.386, 7.601, 20.872], [6.521, 10.48, 20.872], [5.748, 8.081, 20.872], [1.797, 9.52, 20.872], [1.025, 7.121, 20.872], [4.159, 10.0, 20.872], [0.208, 11.439, 20.872], [-0.565, 9.04, 20.872], [2.57, 11.919, 20.872], [-2.154, 10.96, 20.872], [0.98, 13.838, 20.872]]}, "structure_relaxed_by_DFT": {"cell_angstrom": [[3.907, 5.278, 0.0], [-7.13, 5.278, 0.0], [0.0, 0.0, 26.372]], "elements": ["Hf", "Hf", "O", "O", "O", "O", "O", "O", "O", "O", "Si", "Si", "Si", "Si", "O", "O", "O", "O", "O", "O", "O", "O", "Hf", "Hf", "Hf", "Hf", "O", "O", "O", "O", "O", "O", "O", "O", "Si", "Si", "Si", "Si", "O", "O", "O", "O", "O", "O", "O", "O", "Hf", "Hf", "Ni", "Ni", "Ni", "Ni", "Ni", "Ni", "Ni", "Ni", "Ni", "Ni", "Ni", "Ni", "Ni", "Ni", "Ni", "Ni", "Ni", "Ni", "Ni", "Ni", "Ni", "Ni", "Ni", "Ni", "Ni", "Ni", "Ni", "Ni", "Ni", "Ni", "Ni", "Ni", "Ni", "Ni", "Ni", "Ni", "Ni", "Ni", "Ni", "Ni", "Ni", "Ni", "Ni", "Ni"], "positions_angstrom": [[0.787, 1.461, 5.626], [-0.824, 6.739, 5.626], [1.772, 3.197, 5.501], [-3.746, 3.197, 5.501], [3.321, 5.29, 5.5], [-2.197, 5.29, 5.5], [-2.447, 7.94, 5.895], [-0.836, 2.662, 5.895], [-4.787, 5.587, 6.289], [0.731, 5.587, 6.289], [2.073, 4.594, 6.246], [-3.445, 4.594, 6.246], [-0.78, 2.62, 7.476], [-2.392, 7.898, 7.476], [0.556, 1.631, 7.64], [-1.056, 6.909, 7.64], [2.191, 4.507, 7.919], [-3.328, 4.507, 7.919], [-3.66, 7.317, 8.279], [-2.049, 2.039, 8.279], [-0.594, 4.003, 8.279], [-2.206, 9.281, 8.279], [-5.066, 5.793, 8.593], [0.452, 5.793, 8.593], [-3.965, 9.076, 9.644], [-2.362, 3.788, 9.654], [-6.818, 5.584, 9.978], [-1.306, 5.577, 9.996], [-5.347, 7.54, 10.015], [0.158, 7.522, 10.067], [1.432, 5.082, 10.323], [-4.115, 5.055, 10.342], [-2.454, 7.961, 10.656], [-0.832, 2.695, 10.618], [0.468, 1.706, 10.776], [-1.158, 6.955, 10.834], [1.574, 5.032, 11.962], [-3.927, 4.94, 11.974], [-4.22, 9.354, 11.942], [-2.57, 4.033, 11.898], [0.521, 1.614, 12.371], [-1.168, 6.826, 12.443], [0.348, 4.353, 12.76], [-5.086, 4.187, 12.822], [-3.768, 6.347, 12.758], [1.718, 6.45, 12.728], [-2.778, 8.149, 12.757], [-1.076, 2.892, 12.742], [3.445, 7.477, 15.136], [6.59, 10.34, 14.993], [5.783, 7.995, 14.974], [1.814, 9.372, 14.999], [1.119, 6.962, 14.749], [4.18, 9.852, 14.791], [0.253, 11.387, 14.811], [-0.569, 8.99, 14.77], [2.646, 11.817, 14.715], [-2.133, 10.887, 14.935], [0.998, 13.748, 15.16], [4.445, 8.552, 16.943], [3.68, 6.073, 16.972], [6.785, 8.994, 16.974], [2.861, 10.445, 16.848], [2.058, 8.026, 16.944], [5.198, 10.923, 16.879], [1.295, 12.292, 16.926], [0.482, 9.955, 16.874], [3.633, 12.842, 16.771], [-1.084, 11.862, 16.904], [-1.838, 9.481, 16.948], [5.466, 9.507, 18.898], [4.693, 7.108, 18.898], [3.921, 4.709, 18.898], [3.877, 11.427, 18.898], [3.104, 9.028, 18.898], [2.332, 6.628, 18.898], [2.287, 13.346, 18.898], [1.515, 10.947, 18.898], [0.742, 8.548, 18.898], [-0.075, 12.866, 18.898], [-0.847, 10.467, 18.898], [3.376, 7.588, 20.899], [6.511, 10.467, 20.899], [5.738, 8.068, 20.899], [1.787, 9.507, 20.899], [1.014, 7.108, 20.899], [4.149, 9.987, 20.899], [0.198, 11.427, 20.899], [-0.575, 9.028, 20.899], [2.56, 11.906, 20.899], [-2.164, 10.947, 20.899], [0.97, 13.826, 20.899]]}, "run_times": ["search of a film's placings with PET-MAD (92 atoms): 299 s on 16 vCPUs (AMD EPYC).", "r²SCAN+rVV10 relaxation of a slab, 5 runs (44 to 92 atoms): 113 to 1,203 s each on 16 vCPUs (AMD EPYC, Intel Xeon).", "r²SCAN+rVV10 levels of a slab (92 atoms): 165 s on 16 vCPUs (AMD EPYC)."]}